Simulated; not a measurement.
{"formula": "YbHg3", "space_group": "P6_3/mmc", "property": "phonon spectrum", "method": {"name": "harmonic phonons by finite displacements in r²SCAN", "program": "The DFT code for the forces and phonopy 4.13 for the interpolation, with our own scripts for the force constants and sums", "known_error": "In our tests on crystals that r²SCAN makes metals without moments, the entropy at 298 K was typically 2% from the measured one and at worst 13% too low (13 crystals), the highest optical frequency at Γ, without any longitudinal shift, typically 4% and at worst 14% (14), and the zone's boundary wasn't tested."}, "notes": ["The force constants are from frozen waves at 6 distinct wavevectors, on a superlattice that is at least 13 Å across.", "The electrons are smeared by 0.15 eV, which weakens any anomaly that comes from the Fermi surface.", "The sums over the modes are given whether or not the crystal survives to each temperature, and leave out anharmonicity, thermal expansion and the electrons' part.", "The k-points can move a metal's low modes far: in our tests a denser mesh raised one by half in one metal, and made a large imaginary one real in another.", "An instability that the Fermi surface causes between the calculated wavevectors could be missed, as could a weak one to a uniform strain.", "The Debye temperature is that of a Debye spectrum with the same mean frequency, and can lie far from the usual one, which rests on the sound waves.", "The dispersion's lines are in the reciprocal axes of the conventional cell, and run from Γ up to the wave that doubles the primitive cell. A point with * is interpolated, which is least sure for the lowest branches, and can make a real mode imaginary.", "The values leave out spin–orbit coupling.", "The remaining notes are on the crystal's structure and ground state.", "r²SCAN binds trivalent Yb too weakly, by about 0.6 eV for each Yb atom beyond its usual error, and divalent YbCl₂ by 0.4, in our tests against measurement. It also puts Yb's filled 4f levels too high, which narrows the gap of a compound of divalent Yb or closes it."], "caution": "The crystal's structure or ground state is in some doubt; see the notes after the results.", "values": {"has_imaginary_modes": false, "highest_frequency_cm-1": 104, "optical_frequencies_at_gamma_cm-1": [20, 20, 33, 43, 43, 53, 53, 53, 54, 61, 61, 66, 75, 75, 78, 78, 80, 88, 88, 88, 104], "frequencies_at_zone_boundary_cm-1": {"M": [21, 26, 27, 36, 40, 46, 46, 50, 52, 52, 53, 54, 59, 63, 66, 68, 75, 76, 76, 80, 80, 81, 95, 97], "L": [31, 31, 38, 38, 42, 42, 43, 43, 43, 43, 45, 45, 58, 58, 64, 64, 77, 77, 86, 86, 90, 90, 91, 91], "A": [31, 31, 31, 31, 42, 42, 43, 43, 44, 44, 44, 44, 46, 46, 46, 46, 74, 74, 93, 93, 95, 95, 95, 95]}, "dispersion_cm-1": {"(ζ, 0, 0)": {"ζ = 0": [0, 0, 0, 20, 20, 33, 43, 43, 53, 53, 53, 54, 61, 61, 65, 75, 75, 78, 78, 80, 88, 88, 88, 104], "ζ = 1/8*": [7, 8, 15, 22, 25, 34, 44, 45, 51, 53, 53, 55, 61, 62, 64, 75, 76, 77, 77, 80, 87, 87, 88, 103], "ζ = 1/4*": [14, 15, 24, 30, 33, 36, 46, 46, 50, 52, 54, 55, 60, 60, 65, 74, 75, 76, 79, 79, 85, 85, 90, 102], "ζ = 3/8*": [19, 22, 26, 38, 40, 40, 41, 50, 52, 54, 55, 55, 58, 59, 67, 70, 75, 76, 77, 81, 81, 82, 92, 100], "ζ = 1/2": [21, 26, 27, 36, 40, 46, 46, 50, 52, 52, 53, 54, 59, 63, 66, 68, 75, 76, 76, 80, 80, 81, 95, 97]}, "(ζ, ζ, 0)": {"ζ = 0": [0, 0, 0, 20, 20, 33, 43, 43, 53, 53, 53, 54, 61, 61, 65, 75, 75, 78, 78, 80, 88, 88, 88, 104], "ζ = 1/6*": [17, 18, 26, 33, 33, 38, 46, 48, 49, 52, 55, 57, 57, 63, 64, 73, 74, 76, 79, 81, 83, 84, 90, 101], "ζ = 1/4*": [25, 26, 29, 36, 39, 42, 44, 46, 52, 53, 57, 59, 61, 62, 64, 68, 70, 74, 77, 78, 82, 85, 93, 98], "ζ = 1/3*": [29, 29, 33, 33, 36, 44, 46, 46, 50, 53, 61, 61, 64, 64, 65, 66, 66, 74, 76, 76, 82, 87, 95, 95], "ζ = 1/2": [21, 26, 27, 36, 40, 46, 46, 50, 52, 52, 53, 54, 59, 63, 66, 68, 75, 76, 76, 80, 80, 81, 95, 97]}, "(0, 0, ζ)": {"ζ = 0": [0, 0, 0, 20, 20, 33, 43, 43, 53, 53, 53, 54, 61, 61, 65, 75, 75, 78, 78, 80, 88, 88, 88, 104], "ζ = 1/8*": [9, 9, 21, 23, 23, 35, 43, 43, 48, 51, 51, 53, 61, 61, 70, 70, 71, 73, 79, 79, 91, 91, 93, 103], "ζ = 1/4": [17, 17, 30, 30, 38, 40, 41, 42, 42, 46, 46, 51, 58, 58, 60, 60, 62, 78, 84, 84, 95, 95, 96, 99], "ζ = 3/8*": [24, 24, 37, 37, 38, 39, 39, 41, 43, 43, 47, 50, 51, 51, 53, 53, 59, 83, 90, 90, 93, 96, 97, 97], "ζ = 1/2": [31, 31, 31, 31, 42, 42, 43, 43, 44, 44, 44, 44, 46, 46, 46, 46, 74, 74, 93, 93, 95, 95, 95, 95]}}, "density_of_states": {"bin_width_cm-1": 10, "percent_of_modes": [0, 1, 8, 12, 21, 15, 11, 10, 10, 12, 1]}, "mean_frequency_cm-1": 59, "mean_frequency_by_element_cm-1": {"Yb": 68, "Hg": 55}, "debye_temperature_of_the_mean_frequency_K": 112, "widest_gap_cm-1": 0, "zero_point_energy_meV_per_atom": 10.9, "vibrational_free_energy_meV_per_atom": {"50 K": 7, "100 K": -6, "200 K": -48, "298 K": -103, "600 K": -317, "1000 K": -660}, "vibrational_entropy_J_per_K_mol_atoms": {"50 K": 16.9, "100 K": 32.0, "200 K": 48.7, "298 K": 58.5, "600 K": 75.9, "1000 K": 88.6}, "isochoric_heat_capacity_J_per_K_mol_atoms": {"50 K": 19.5, "100 K": 23.4, "200 K": 24.5, "298 K": 24.8, "600 K": 24.9, "1000 K": 24.9}, "isochoric_specific_heat_at_298_K_J_per_g_K": 0.128, "mean_on_site_force_constant_N_per_m": {"Yb": 53, "Hg": 41}, "rms_displacement_along_one_axis_at_298_K_Å": {"Yb": 0.133, "Hg": 0.14}, "rms_displacement_along_one_axis_at_0_K_Å": {"Yb": 0.042, "Hg": 0.042}, "rms_displacement_by_axis_at_298_K_Å": {"Yb": {"c": 0.129, "perpendicular to c": 0.134}, "Hg": {"c": 0.127, "perpendicular to c": 0.146}}}, "structure": {"cell": {"a": 6.622, "c": 5.043}, "sites": [["Yb", "2c", "1/3", "2/3", 0.25], ["Hg", "6h", 0.8358, 0.6716, 0.25]], "relaxed_in": "r²SCAN", "starting_structure": "a calculated one from the Materials Project"}, "ground_state": {"method": "r²SCAN", "program": "dft", "energy_above_hull_meV_per_atom": 0, "magnetic_order": "none"}, "notes_on_the_results": {"notes": ["The zone's boundary is listed only where a wave doubles the cell. The softest mode there has 77% of its kinetic energy on Hg and 23% on Yb, and moves the atoms mostly perpendicular to c.", "The spectrum has no gap wider than 6 cm⁻¹.", "The remaining notes are on the crystal's structure and ground state.", "Spin–orbit coupling takes the ground state's density of states at the Fermi level from 0.54 to 0.83 per eV per atom. So large a change may come from a sharp peak, and is then unreliable."]}, "run_times": {"this_property": ["r²SCAN single point (8 atoms, 768 k-points): 44 s on 4 vCPUs (Intel Xeon).", "r²SCAN single point, 20 runs: from 72 s (8 atoms, 768 k-points) to 16 min (32 atoms, 192 k-points) on 16 vCPUs, summing to 93 min.", "phonopy, phonon spectrum and thermal properties from given force constants (8 atoms): 1 s on 4 vCPUs (AMD EPYC).", "phonopy, phonon density of states from given force constants (8 atoms): 1 s on 4 vCPUs (AMD EPYC).", "phonopy, phonon dispersion from given force constants (8 atoms): 1 s on 4 vCPUs (AMD EPYC).", "Together these used 25 vCPU-hours."]}}